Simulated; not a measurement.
{"formula": "PdCuAl2", "space_group": "Fm-3m", "property": "optical response and colour of a metal", "method": {"name": "r²SCAN", "program": "dft", "known_error": "In our tests on 21 metals, its reflectance near 633 nm missed the measured one by 4 percentage points in the median, but by 19 to 28 in copper, TiN and AuAl₂, and in an earlier test by 38 in VN."}, "notes": ["The spectrum is that of independent particles, without local fields or spin–orbit coupling. The free electrons' damping isn't calculated, but taken as 0.1 eV. The transitions between bands are smeared by 0.1 eV, and their lifetimes, which would smooth peaks and dips, are left out.", "A reflectance is a flat surface's at normal incidence, and the colour is that of its mirror reflection in daylight. They and ε are means over polarisations. The film is free-standing and has that mean ε, and the sunlight is AM1.5G. The sphere is far smaller than the wavelength, and a value for a range is a mean over photon energy.", "r²SCAN puts the filled d bands of Cu too high, so any transitions from them begin too low, in a true metal by some tenths of an eV.", "The lowest plasmon is taken as the first energy at which ε₁ rises through zero with an ε₂ under 2, or under 5 if that zero is sharp. The strongest peak of energy loss can lie far higher. Over 8 eV ε₁ often grazes zero, so the plasmon can be many eV wide, and another zero could have counted. Its energy hasn't been tested against measurement."], "structure": {"cell": {"a": 6.014}, "sites": [["Pd", "4a", 0, 0, 0], ["Cu", "4b", 0.5, 0.5, 0.5], ["Al", "8c", 0.25, 0.25, 0.25]], "relaxed_in": "r²SCAN", "starting_structure": "a calculated one from the Alexandria database"}, "values": {"unscreened_plasma_energy_of_free_electrons_eV": 7.66, "lowest_plasmon_eV": 16.62, "interband_onset_eV": null, "reflectance_percent": {"450 nm": 56, "550 nm": 57, "633 nm": 54, "650 nm": 53}, "permittivity_at_633_nm": {"ε1": 2.0, "ε2": 22}, "interband_ε2": {"0.5 eV": 8.6, "0.75 eV": 2.0, "1 eV": 0.92, "1.25 eV": 1.6, "1.5 eV": 3.0, "2 eV": 22, "3 eV": 14, "5 eV": 5.6}, "colour_CIELAB": {"L*": 80, "a*": -2, "b*": 0, "C*": 2}, "sunlight_absorbed_by_an_opaque_piece_percent": 34, "daylight_through_a_10_nm_film_percent": 21, "absorption_of_a_small_sphere_in_water_um2_per_um3": {"400 to 700 nm": 15, "700 to 1350 nm": 8.5}, "mean_interband_ε2_from_800_to_2500_nm": 2.4}, "ground_state": {"method": "r²SCAN", "program": "dft", "energy_above_hull_meV_per_atom": 23, "magnetic_order": "none"}, "notes_on_the_results": {"notes": ["The mean ε₁ first rises through zero at 1.56 eV, but with an ε₂ of 5.2 that is too damped to count as a plasmon. The lowest zero that is sharp, or has little loss, is the plasmon at 16.62 eV.", "Up to 8 eV, the mean ε₂ of the transitions between bands has a local peak of 21 at 2.0 eV. It is already over 1 at 0.3 eV, the lowest energy that is looked at, so no onset is given. A clear window, in which it stays under 1 just above the plasmon, is looked for only where the plasmon lies under 5 eV.", "Between 0.5 and 5 eV, a small sphere of it in water absorbs with its most prominent peak at 1.52 eV, where its cross-section for each volume is 34 μm² per μm³ and ε is −3.1 + 4.7i. By 5 eV that cross-section has risen further, to 70. The sphere's plasmon needs ε₁ near −3.5 and a small ε₂."]}, "run_times": {"this_property": ["r²SCAN single point with independent-particle optics (4 atoms, 10×10×10 k-mesh, 45 bands, k·p interpolation between the k-points): 19 s on 4 vCPUs (Intel Xeon)."]}}